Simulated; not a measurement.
{"formula": "Ca2Cu7Ga", "space_group": "P-4m2", "property": "electric field gradients and quadrupole couplings", "method": {"name": "r²SCAN", "program": "dft", "known_error": "In our tests on 74 crystals, 83 quadrupole couplings of various elements lay typically 10% from the measured ones, and within 25% four times in five, though small ones can be far off."}, "notes": ["The gradients are for atoms at rest. Vzz is the tensor's principal value of largest size. A coupling is the size of eQVzz/h, for the isotope's tabulated quadrupole moment Q (Stone, IAEA, INDC(NDS)-0833, 2021). A site's number counts its element's sites in the structure's order."], "caution": "Some of these results are doubtful; see the notes after them.", "structure": {"cell": {"a": 3.976, "c": 10.36}, "sites": [["Ca", "2g", 0, 0.5, 0.244], ["Cu", "1a", 0, 0, 0], ["Cu", "1b", 0.5, 0.5, 0], ["Cu", "1c", 0.5, 0.5, 0.5], ["Cu", "2g", 0, 0.5, 0.6378], ["Cu", "2g", 0, 0.5, 0.868], ["Ga", "1d", 0, 0, 0.5]], "relaxed_in": "r²SCAN", "starting_structure": "a calculated one from the Alexandria database"}, "values": {"sites": {"Ca": {"Vzz_1e21_V_per_m2": 1.28, "asymmetry": 0.08, "isotope": "43Ca", "quadrupole_coupling_size_MHz": 1.26, "highest_NQR_line_MHz": 0.27}, "Cu1": {"Vzz_1e21_V_per_m2": 1.93, "asymmetry": 0.0, "Vzz_axis": "along c", "isotope": "63Cu", "quadrupole_coupling_size_MHz": 10.2, "highest_NQR_line_MHz": 5.12}, "Cu2": {"Vzz_1e21_V_per_m2": 1.94, "asymmetry": 0.0, "Vzz_axis": "along c", "isotope": "63Cu", "quadrupole_coupling_size_MHz": 10.3, "highest_NQR_line_MHz": 5.15}, "Cu3": {"Vzz_1e21_V_per_m2": 1.14, "asymmetry": 0.0, "Vzz_axis": "along c", "isotope": "63Cu", "quadrupole_coupling_size_MHz": 6.09, "highest_NQR_line_MHz": 3.04}, "Cu4": {"Vzz_1e21_V_per_m2": -2.39, "asymmetry": 0.03, "Vzz_axis": "along c (towards a neighbouring Cu)", "isotope": "63Cu", "quadrupole_coupling_size_MHz": 12.7, "highest_NQR_line_MHz": 6.36}, "Cu5": {"Vzz_1e21_V_per_m2": -3.19, "asymmetry": 0.1, "Vzz_axis": "along c (towards a neighbouring Cu)", "isotope": "63Cu", "quadrupole_coupling_size_MHz": 17.0, "highest_NQR_line_MHz": 8.5}, "Ga": {"Vzz_1e21_V_per_m2": -1.96, "asymmetry": 0.0, "isotope": "69Ga", "quadrupole_coupling_size_MHz": 8.11, "highest_NQR_line_MHz": 4.06}}}, "ground_state": {"method": "r²SCAN", "program": "dft", "energy_above_hull_meV_per_atom": 112, "magnetic_order": "none"}, "notes_on_the_results": {"notes": ["At Cu2, a coarser mesh of k-points changes the gradient by 5%.", "At Cu4, a coarser mesh of k-points changes the gradient by 5%.", "By Löwdin's projections, Cu2's d orbitals hold 9.80 electrons, and dxy + dx²−y² − (dxz + dyz)/2 − dz² is 0.00, with z along the axis of Vzz; Cu4's d orbitals hold 9.75 electrons, and dxy + dx²−y² − (dxz + dyz)/2 − dz² is +0.01, with z along the axis of Vzz; Cu5's d orbitals hold 9.79 electrons, and dxy + dx²−y² − (dxz + dyz)/2 − dz² is +0.01, with z along the axis of Vzz. These counts move charge from anions to cations, so they compare only between sites with like neighbours, and to about 0.03 electron. A positive imbalance makes Vzz more positive, but uneven p orbitals, which aren't counted, often outweigh it.", "At Ca and Ga, a coarser mesh of k-points may change the gradient by up to a quarter, or by 0.04 × 10²¹ V/m² where it is small."]}, "run_times": {"this_property": ["r²SCAN single point with electric field gradients (10 atoms, 2,420 k-points): 74 s on 16 vCPUs (Intel Xeon).", "r²SCAN single point with electric field gradients (10 atoms, 1,152 k-points): 2.6 min on 4 vCPUs (Intel Xeon).", "r²SCAN single point (10 atoms, 576 k-points): 2.1 min on 4 vCPUs (Intel Xeon).", "Together these used 39 vCPU-minutes."]}}